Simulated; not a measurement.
{"material": "amorphous P₀.₆Mg₀.₄O₁.₆₃N₀.₁₈ on 4H-SiC", "family": "amorphous insulators on GaN and silicon carbide", "design": {"channel": "4H-SiC", "host": "P", "guest": "Mg", "share": 0.4, "nitrogen": 0.1}, "what": "one periodic stack of amorphous P₀.₆Mg₀.₄O₁.₆₃N₀.₁₈ and 4H-SiC(0001), with two interfaces", "formula": "Mg16C120H24N8O76P24Si120", "method": "Quenched from the melt with the learned potential PET-MAD, and partly relaxed in r²SCAN with the channel's inner planes held. The barriers use this stack's line-up, HSE06 edges for the channel, and dielectric-dependent PBE0 edges for the vibrating glass. The channel is two mirrored halves, whose backs are capped with hydrogen and face each other across a gap.", "check_against_measurements": {"summary": "Barriers for holes were compared with 18 photoemission values from three groups, mostly of simple oxides on GaN. A change of insulator within one group's values was 0.63 eV off, against 1.03 eV for predicting no change, but among the metal oxides alone it was hardly better than predicting no change. Barriers for electrons failed the same check (1.6 eV off, no better than no change), and oxynitrides, the interface's own dipole and the other properties are unchecked.", "properties": {"barrier for holes": {"bar": "missed, with an error in a change of 0.63 eV, where 0.5 was allowed and predicting no change gives 1.03", "least_change_taken_as_resolved": "0.65 eV"}}, "failed": {"barrier for electrons": "an error in a change of 1.63 eV, against a bar of 0.50 and 1.60 for predicting no change"}}, "known_limit": "Against 12 measured cases on GaN and SiC, ten of this method's conduction edges were within about 0.8 eV, as often high as low. MgO's was about 3 eV too low, and that of an oxide of Al and Ti 1.5 eV too high. So a change in the barrier for electrons between insulators was no better than predicting none.", "caveats": ["By our own rule, a cell is partly crystallised if its cations' strongest Bragg peak is over half a perfect crystal's. Glassy ones have 0.15 to 0.4 of it, and some lie between.", "The hybrid's gaps of these glasses can miss those of real films by about 2 eV either way. Silica's is 9.9 eV against a measured 8.9 (Afanas'ev and Stesmans, 2000), and MgO's barriers on GaN are 2.3 eV for holes and 0.1 for electrons, against a measured 1.2 and 2.8 (Supardan and colleagues, 2019)."], "quench_ps": 14.4, "partly_crystallised": false, "strongest_bragg_peak_of_the_cations": 0.213, "barriers_ev": {"electrons": 2.074, "holes": 3.514}, "r2scan_gap_at_one_k_point_ev": 2.51, "largest_force_left_ev_angstrom": 0.584, "structure_from_learned_potential": {"lattice_angstrom": [[9.228, 5.328, 0.0], [-9.228, 5.328, 0.0], [0.0, 0.0, 47.753]], "sites_fractional": [["Si", 0.9973, 0.4985, 0.5746], ["Si", 0.1721, 0.8338, 0.5772], ["Si", 0.0074, 0.0065, 0.5739], ["Si", 0.1716, 0.3347, 0.5708], ["Si", 0.3321, 0.6675, 0.576], ["Si", 0.3347, 0.167, 0.571], ["Si", 0.5013, 0.5029, 0.5711], ["Si", 0.6656, 0.8337, 0.572], ["Si", 0.5023, 0.0053, 0.5767], ["Si", 0.6623, 0.3351, 0.5746], ["Si", 0.8316, 0.6679, 0.5732], ["Si", 0.8378, 0.174, 0.5744], ["C", 0.1644, 0.6651, 0.5616], ["C", 0.3357, 0.0007, 0.5609], ["C", 0.1678, 0.1668, 0.5583], ["C", 0.3354, 0.5035, 0.5601], ["C", 0.5004, 0.8368, 0.5615], ["C", 0.4985, 0.3357, 0.5594], ["C", 0.6682, 0.6691, 0.5588], ["C", 0.8363, 0.0035, 0.5624], ["C", 0.6693, 0.1698, 0.5616], ["C", 0.8324, 0.5021, 0.5612], ["C", 0.0019, 0.8354, 0.5628], ["C", 0.0034, 0.336, 0.5604], ["Si", 0.1661, 0.6664, 0.5221], ["Si", 0.3339, 0.9993, 0.5216], ["Si", 0.1666, 0.1661, 0.5199], ["Si", 0.3336, 0.5011, 0.5208], ["Si", 0.4994, 0.8342, 0.5218], ["Si", 0.4998, 0.3335, 0.5205], ["Si", 0.667, 0.6669, 0.5201], ["Si", 0.8338, 0.0009, 0.5215], ["Si", 0.6667, 0.1667, 0.5219], ["Si", 0.8334, 0.5006, 0.5215], ["Si", 0.0009, 0.8337, 0.522], ["Si", 0.0003, 0.3342, 0.5209], ["C", 0.1667, 0.5, 0.5081], ["C", 0.3333, 0.8333, 0.5081], ["C", 0.1667, 1.0, 0.5081], ["C", 0.3333, 0.3333, 0.5081], ["C", 0.5, 0.6667, 0.5081], ["C", 0.5, 0.1667, 0.5081], ["C", 0.6667, 0.5, 0.5081], ["C", 0.8333, 0.8333, 0.5081], ["C", 0.6667, 1.0, 0.5081], ["C", 0.8333, 0.3333, 0.5081], ["C", 0.0, 0.6667, 0.5081], ["C", 0.0, 0.1667, 0.5081], ["Si", 0.1667, 0.5, 0.4684], ["Si", 0.3333, 0.8333, 0.4684], ["Si", 0.1667, 1.0, 0.4684], ["Si", 0.3333, 0.3333, 0.4684], ["Si", 0.5, 0.6667, 0.4684], ["Si", 0.5, 0.1667, 0.4684], ["Si", 0.6667, 0.5, 0.4684], ["Si", 0.8333, 0.8333, 0.4684], ["Si", 0.6667, 1.0, 0.4684], ["Si", 0.8333, 0.3333, 0.4684], ["Si", 0.0, 0.6667, 0.4684], ["Si", 0.0, 0.1667, 0.4684], ["C", 0.1667, 0.6667, 0.4552], ["C", 0.3333, 0.0, 0.4552], ["C", 0.1667, 0.1667, 0.4552], ["C", 0.3333, 0.5, 0.4552], ["C", 0.5, 0.8333, 0.4552], ["C", 0.5, 0.3333, 0.4552], ["C", 0.6667, 0.6667, 0.4552], ["C", 0.8333, 0.0, 0.4552], ["C", 0.6667, 0.1667, 0.4552], ["C", 0.8333, 0.5, 0.4552], ["C", 0.0, 0.8333, 0.4552], ["C", 0.0, 0.3333, 0.4552], ["Si", 0.1667, 0.6667, 0.4157], ["Si", 0.3333, 0.0, 0.4157], ["Si", 0.1667, 0.1667, 0.4157], ["Si", 0.3333, 0.5, 0.4157], ["Si", 0.5, 0.8333, 0.4157], ["Si", 0.5, 0.3333, 0.4157], ["Si", 0.6667, 0.6667, 0.4157], ["Si", 0.8333, 0.0, 0.4157], ["Si", 0.6667, 0.1667, 0.4157], ["Si", 0.8333, 0.5, 0.4157], ["Si", 0.0, 0.8333, 0.4157], ["Si", 0.0, 0.3333, 0.4157], ["C", 1.0, 0.5, 0.4026], ["C", 0.1667, 0.8333, 0.4026], ["C", 0.0, 0.0, 0.4026], ["C", 0.1667, 0.3333, 0.4026], ["C", 0.3333, 0.6667, 0.4026], ["C", 0.3333, 0.1667, 0.4026], ["C", 0.5, 0.5, 0.4026], ["C", 0.6667, 0.8333, 0.4026], ["C", 0.5, 1.0, 0.4026], ["C", 0.6667, 0.3333, 0.4026], ["C", 0.8333, 0.6667, 0.4026], ["C", 0.8333, 0.1667, 0.4026], ["Si", 1.0, 0.5, 0.363], ["Si", 0.1667, 0.8333, 0.363], ["Si", 0.0, 0.0, 0.363], ["Si", 0.1667, 0.3333, 0.363], ["Si", 0.3333, 0.6667, 0.363], ["Si", 0.3333, 0.1667, 0.363], ["Si", 0.5, 0.5, 0.363], ["Si", 0.6667, 0.8333, 0.363], ["Si", 0.5, 1.0, 0.363], ["Si", 0.6667, 0.3333, 0.363], ["Si", 0.8333, 0.6667, 0.363], ["Si", 0.8333, 0.1667, 0.363], ["C", 0.1667, 0.6667, 0.3498], ["C", 0.3333, 0.0, 0.3498], ["C", 0.1667, 0.1667, 0.3498], ["C", 0.3333, 0.5, 0.3498], ["C", 0.5, 0.8333, 0.3498], ["C", 0.5, 0.3333, 0.3498], ["C", 0.6667, 0.6667, 0.3498], ["C", 0.8333, 0.0, 0.3498], ["C", 0.6667, 0.1667, 0.3498], ["C", 0.8333, 0.5, 0.3498], ["C", 0.0, 0.8333, 0.3498], ["C", 0.0, 0.3333, 0.3498], ["H", 0.1667, 0.6667, 0.3274], ["H", 0.3333, 0.0, 0.3274], ["H", 0.1667, 0.1667, 0.3274], ["H", 0.3333, 0.5, 0.3274], ["H", 0.5, 0.8333, 0.3274], ["H", 0.5, 0.3333, 0.3274], ["H", 0.6667, 0.6667, 0.3274], ["H", 0.8333, 0.0, 0.3274], ["H", 0.6667, 0.1667, 0.3274], ["H", 0.8333, 0.5, 0.3274], ["H", 0.0, 0.8333, 0.3274], ["H", 0.0, 0.3333, 0.3274], ["Si", 0.9998, 0.5015, 0.0023], ["Si", 0.1692, 0.8403, 0.9998], ["Si", 0.994, 0.9978, 0.9993], ["Si", 0.1608, 0.3331, 0.9987], ["Si", 0.3378, 0.6643, 0.0006], ["Si", 0.3315, 0.1725, 0.0001], ["Si", 0.5024, 0.5021, 0.0021], ["Si", 0.666, 0.8316, 0.0009], ["Si", 0.4944, 0.9956, 0.9999], ["Si", 0.6654, 0.3339, 0.9977], ["Si", 0.8389, 0.669, 0.9972], ["Si", 0.834, 0.1738, 0.9986], ["C", 0.1717, 0.6721, 0.012], ["C", 0.3338, 0.0045, 0.0131], ["C", 0.1625, 0.1669, 0.0126], ["C", 0.3316, 0.4973, 0.0136], ["C", 0.4996, 0.8328, 0.0137], ["C", 0.5002, 0.3348, 0.0132], ["C", 0.6711, 0.6684, 0.0135], ["C", 0.8297, 0.002, 0.0125], ["C", 0.6622, 0.1641, 0.0119], ["C", 0.8322, 0.5009, 0.0129], ["C", 0.0022, 0.8351, 0.0129], ["C", 0.9992, 0.3352, 0.0148], ["Si", 0.1678, 0.6679, 0.0525], ["Si", 0.3334, 0.0012, 0.0527], ["Si", 0.1657, 0.1669, 0.0522], ["Si", 0.3324, 0.499, 0.0529], ["Si", 0.5003, 0.8335, 0.053], ["Si", 0.5003, 0.3336, 0.0526], ["Si", 0.6684, 0.6671, 0.0527], ["Si", 0.8327, 0.0007, 0.0523], ["Si", 0.6661, 0.1663, 0.0519], ["Si", 0.8324, 0.5, 0.0522], ["Si", 0.0003, 0.8334, 0.0523], ["Si", 0.9996, 0.333, 0.0531], ["C", 0.1667, 0.5, 0.0658], ["C", 0.3333, 0.8333, 0.0658], ["C", 0.1667, 1.0, 0.0658], ["C", 0.3333, 0.3333, 0.0658], ["C", 0.5, 0.6667, 0.0658], ["C", 0.5, 0.1667, 0.0658], ["C", 0.6667, 0.5, 0.0658], ["C", 0.8333, 0.8333, 0.0658], ["C", 0.6667, 1.0, 0.0658], ["C", 0.8333, 0.3333, 0.0658], ["C", 0.0, 0.6667, 0.0658], ["C", 0.0, 0.1667, 0.0658], ["Si", 0.1667, 0.5, 0.1055], ["Si", 0.3333, 0.8333, 0.1055], ["Si", 0.1667, 1.0, 0.1055], ["Si", 0.3333, 0.3333, 0.1055], ["Si", 0.5, 0.6667, 0.1055], ["Si", 0.5, 0.1667, 0.1055], ["Si", 0.6667, 0.5, 0.1055], ["Si", 0.8333, 0.8333, 0.1055], ["Si", 0.6667, 1.0, 0.1055], ["Si", 0.8333, 0.3333, 0.1055], ["Si", 0.0, 0.6667, 0.1055], ["Si", 0.0, 0.1667, 0.1055], ["C", 0.1667, 0.6667, 0.1187], ["C", 0.3333, 0.0, 0.1187], ["C", 0.1667, 0.1667, 0.1187], ["C", 0.3333, 0.5, 0.1187], ["C", 0.5, 0.8333, 0.1187], ["C", 0.5, 0.3333, 0.1187], ["C", 0.6667, 0.6667, 0.1187], ["C", 0.8333, 0.0, 0.1187], ["C", 0.6667, 0.1667, 0.1187], ["C", 0.8333, 0.5, 0.1187], ["C", 0.0, 0.8333, 0.1187], ["C", 0.0, 0.3333, 0.1187], ["Si", 0.1667, 0.6667, 0.1582], ["Si", 0.3333, 0.0, 0.1582], ["Si", 0.1667, 0.1667, 0.1582], ["Si", 0.3333, 0.5, 0.1582], ["Si", 0.5, 0.8333, 0.1582], ["Si", 0.5, 0.3333, 0.1582], ["Si", 0.6667, 0.6667, 0.1582], ["Si", 0.8333, 0.0, 0.1582], ["Si", 0.6667, 0.1667, 0.1582], ["Si", 0.8333, 0.5, 0.1582], ["Si", 0.0, 0.8333, 0.1582], ["Si", 0.0, 0.3333, 0.1582], ["C", 1.0, 0.5, 0.1712], ["C", 0.1667, 0.8333, 0.1712], ["C", 0.0, 0.0, 0.1712], ["C", 0.1667, 0.3333, 0.1712], ["C", 0.3333, 0.6667, 0.1712], ["C", 0.3333, 0.1667, 0.1712], ["C", 0.5, 0.5, 0.1712], ["C", 0.6667, 0.8333, 0.1712], ["C", 0.5, 1.0, 0.1712], ["C", 0.6667, 0.3333, 0.1712], ["C", 0.8333, 0.6667, 0.1712], ["C", 0.8333, 0.1667, 0.1712], ["Si", 1.0, 0.5, 0.2109], ["Si", 0.1667, 0.8333, 0.2109], ["Si", 0.0, 0.0, 0.2109], ["Si", 0.1667, 0.3333, 0.2109], ["Si", 0.3333, 0.6667, 0.2109], ["Si", 0.3333, 0.1667, 0.2109], ["Si", 0.5, 0.5, 0.2109], ["Si", 0.6667, 0.8333, 0.2109], ["Si", 0.5, 1.0, 0.2109], ["Si", 0.6667, 0.3333, 0.2109], ["Si", 0.8333, 0.6667, 0.2109], ["Si", 0.8333, 0.1667, 0.2109], ["C", 0.1667, 0.6667, 0.2241], ["C", 0.3333, 0.0, 0.2241], ["C", 0.1667, 0.1667, 0.2241], ["C", 0.3333, 0.5, 0.2241], ["C", 0.5, 0.8333, 0.2241], ["C", 0.5, 0.3333, 0.2241], ["C", 0.6667, 0.6667, 0.2241], ["C", 0.8333, 0.0, 0.2241], ["C", 0.6667, 0.1667, 0.2241], ["C", 0.8333, 0.5, 0.2241], ["C", 0.0, 0.8333, 0.2241], ["C", 0.0, 0.3333, 0.2241], ["H", 0.1667, 0.6667, 0.2465], ["H", 0.3333, 0.0, 0.2465], ["H", 0.1667, 0.1667, 0.2465], ["H", 0.3333, 0.5, 0.2465], ["H", 0.5, 0.8333, 0.2465], ["H", 0.5, 0.3333, 0.2465], ["H", 0.6667, 0.6667, 0.2465], ["H", 0.8333, 0.0, 0.2465], ["H", 0.6667, 0.1667, 0.2465], ["H", 0.8333, 0.5, 0.2465], ["H", 0.0, 0.8333, 0.2465], ["H", 0.0, 0.3333, 0.2465], ["P", 0.6584, 0.666, 0.618], ["N", 0.2878, 0.0188, 0.8231], ["O", 0.5163, 0.6456, 0.9234], ["O", 0.2142, 0.212, 0.6489], ["P", 0.2593, 0.0841, 0.7947], ["O", 0.317, 0.5365, 0.8438], ["O", 0.9159, 0.6863, 0.7629], ["O", 0.6584, 0.3329, 0.9648], ["O", 0.7221, 0.9968, 0.8631], ["O", 0.1471, 0.0802, 0.9271], ["O", 0.8804, 0.0781, 0.9055], ["Mg", 0.7757, 0.7358, 0.7091], ["N", 0.7099, 0.184, 0.8954], ["N", 0.838, 0.8303, 0.8652], ["P", 0.9653, 0.4161, 0.8561], ["O", 0.1096, 0.028, 0.8683], ["Mg", 0.346, 0.8242, 0.632], ["O", 0.1876, 0.3167, 0.605], ["P", 0.0015, 0.9642, 0.6956], ["O", 0.8033, 0.3839, 0.8569], ["O", 0.1872, 0.8355, 0.61], ["O", 0.1479, 0.1977, 0.746], ["O", 0.02, 0.4342, 0.8268], ["Mg", 0.2175, 0.5883, 0.8176], ["O", 0.4852, 0.4529, 0.7384], ["Mg", 0.1679, 0.7302, 0.892], ["O", 0.3202, 0.2295, 0.7049], ["O", 0.4846, 0.1987, 0.6709], ["O", 0.9436, 0.2585, 0.8663], ["O", 0.3288, 0.1876, 0.9664], ["P", 0.2331, 0.8794, 0.6965], ["O", 0.3176, 0.1725, 0.6058], ["Mg", 0.0129, 0.0112, 0.7657], ["O", 0.5579, 0.2713, 0.7219], ["P", 0.8126, 0.1285, 0.8845], ["P", 0.2246, 0.8572, 0.8365], ["O", 0.1403, 0.9494, 0.6865], ["O", 0.2912, 0.8955, 0.8669], ["O", 0.7172, 0.5353, 0.7115], ["P", 0.4035, 0.4578, 0.848], ["O", 0.8054, 0.9277, 0.7768], ["O", 0.5238, 0.5305, 0.6061], ["O", 0.0157, 0.8015, 0.8989], ["Mg", 0.3316, 0.1267, 0.8632], ["O", 0.2846, 0.8372, 0.6714], ["O", 0.3351, 0.666, 0.6088], ["P", 0.1699, 0.2316, 0.7157], ["O", 0.5309, 0.7929, 0.7819], ["O", 0.6875, 0.438, 0.7614], ["O", 0.5018, 0.0121, 0.6106], ["P", 0.5289, 0.7019, 0.6678], ["O", 0.9828, 0.3752, 0.9238], ["Mg", 0.9994, 0.8486, 0.9407], ["O", 0.3695, 0.6592, 0.9661], ["O", 0.389, 0.6886, 0.7377], ["P", 0.9994, 0.8652, 0.8703], ["O", 0.8599, 0.6837, 0.9642], ["P", 0.6769, 0.3004, 0.8798], ["P", 0.4326, 0.1812, 0.7002], ["Mg", 0.5504, 0.485, 0.9069], ["O", 0.9713, 0.9821, 0.9662], ["O", 0.6369, 0.3338, 0.6069], ["O", 0.175, 0.9604, 0.7727], ["O", 0.5931, 0.7209, 0.6972], ["P", 0.5066, 0.659, 0.9538], ["O", 0.7976, 0.6659, 0.6087], ["P", 0.6794, 0.7961, 0.7894], ["O", 0.058, 0.5372, 0.8755], ["O", 0.5127, 0.5267, 0.8713], ["O", 0.1456, 0.1314, 0.801], ["O", 0.6397, 0.6614, 0.6497], ["Mg", 0.5821, 0.1929, 0.6356], ["O", 0.3706, 0.0229, 0.711], ["Mg", 0.4426, 0.4193, 0.7832], ["O", 0.3885, 0.3018, 0.9186], ["P", 0.0052, 0.3576, 0.9542], ["O", 0.2633, 0.7162, 0.7801], ["O", 0.6745, 0.8169, 0.8232], ["O", 0.0451, 0.0451, 0.6086], ["O", 0.4582, 0.9556, 0.9656], ["O", 0.2911, 0.7852, 0.9261], ["O", 0.8812, 0.8627, 0.6767], ["Mg", 0.1994, 0.3755, 0.6653], ["O", 0.507, 0.5249, 0.9676], ["Mg", 0.1056, 0.1704, 0.8395], ["O", 0.0436, 0.7903, 0.8467], ["O", 0.5385, 0.2368, 0.8643], ["Mg", 0.1263, 0.7697, 0.76], ["N", 0.8548, 0.2087, 0.9635], ["O", 0.6382, 0.8018, 0.9662], ["O", 0.4767, 0.4512, 0.8215], ["P", 0.3091, 0.1603, 0.9334], ["N", 0.1391, 0.3366, 0.9632], ["P", 0.3319, 0.9167, 0.9435], ["O", 0.7842, 0.2975, 0.6474], ["N", 0.0485, 0.13, 0.6945], ["Mg", 0.4074, 0.5545, 0.7146], ["Mg", 0.7507, 0.2952, 0.9342], ["O", 0.2908, 0.2951, 0.8562], ["O", 0.6936, 0.4051, 0.9035], ["P", 0.7964, 0.9197, 0.8451], ["P", 0.6154, 0.4333, 0.7329], ["O", 0.6696, 0.8077, 0.6069], ["O", 0.3938, 0.2098, 0.7824], ["N", 0.3693, 0.0541, 0.926], ["N", 0.6662, 0.6478, 0.7804], ["O", 0.9563, 0.9028, 0.7258], ["P", 0.1887, 0.1831, 0.6188], ["O", 0.1874, 0.8648, 0.9644], ["O", 0.8623, 0.1954, 0.6086], ["O", 0.9101, 0.0435, 0.8288], ["O", 0.2142, 0.3868, 0.7078], ["O", 0.5242, 0.8236, 0.6543], ["P", 0.7852, 0.593, 0.7814], ["P", 0.9117, 0.3315, 0.6296], ["O", 0.3866, 0.5578, 0.6698], ["O", 0.8115, 0.5445, 0.8082], ["O", 0.0411, 0.3606, 0.6463], ["O", 0.0121, 0.498, 0.9682], ["P", 0.3741, 0.6757, 0.7688], ["Mg", 0.0027, 0.132, 0.9388], ["O", 0.1636, 0.7755, 0.7198], ["O", 0.9642, 0.4655, 0.6086], ["O", 0.3302, 0.529, 0.7815]]}, "structure_after_r2scan": {"lattice_angstrom": [[9.228, 5.328, 0.0], [-9.228, 5.328, 0.0], [0.0, 0.0, 47.753]], "sites_fractional": [["Si", 0.996, 0.496, 0.5749], ["Si", 0.1696, 0.8314, 0.5771], ["Si", 0.0051, 0.0038, 0.5736], ["Si", 0.1698, 0.3325, 0.5711], ["Si", 0.3295, 0.6642, 0.5757], ["Si", 0.3331, 0.1652, 0.5711], ["Si", 0.4985, 0.4998, 0.5709], ["Si", 0.6634, 0.8312, 0.5726], ["Si", 0.5003, 0.0023, 0.5769], ["Si", 0.6606, 0.3327, 0.5747], ["Si", 0.83, 0.6655, 0.5735], ["Si", 0.836, 0.1716, 0.5745], ["C", 0.1624, 0.6631, 0.5617], ["C", 0.3342, 0.999, 0.5611], ["C", 0.1663, 0.1651, 0.5584], ["C", 0.3332, 0.5008, 0.5601], ["C", 0.4988, 0.8343, 0.5618], ["C", 0.4972, 0.3336, 0.5595], ["C", 0.6667, 0.6672, 0.5591], ["C", 0.8339, 0.001, 0.5627], ["C", 0.6677, 0.1674, 0.5618], ["C", 0.8315, 0.5002, 0.5616], ["C", 0.9997, 0.8331, 0.5629], ["C", 0.002, 0.3339, 0.5606], ["Si", 0.1656, 0.6659, 0.5221], ["Si", 0.3337, 0.9991, 0.5217], ["Si", 0.1665, 0.166, 0.52], ["Si", 0.3331, 0.5005, 0.5208], ["Si", 0.4993, 0.8339, 0.5219], ["Si", 0.4995, 0.3331, 0.5205], ["Si", 0.6667, 0.6667, 0.5203], ["Si", 0.8332, 0.0004, 0.5216], ["Si", 0.6664, 0.1663, 0.522], ["Si", 0.8334, 0.5003, 0.5216], ["Si", 0.0004, 0.833, 0.522], ["Si", 0.0003, 0.334, 0.5211], ["C", 0.1667, 0.5, 0.5081], ["C", 0.3333, 0.8333, 0.5081], ["C", 0.1667, 1.0, 0.5081], ["C", 0.3333, 0.3333, 0.5081], ["C", 0.5, 0.6667, 0.5081], ["C", 0.5, 0.1667, 0.5081], ["C", 0.6667, 0.5, 0.5081], ["C", 0.8333, 0.8333, 0.5081], ["C", 0.6667, 1.0, 0.5081], ["C", 0.8333, 0.3333, 0.5081], ["C", 0.0, 0.6667, 0.5081], ["C", 0.0, 0.1667, 0.5081], ["Si", 0.1667, 0.5, 0.4684], ["Si", 0.3333, 0.8333, 0.4684], ["Si", 0.1667, 1.0, 0.4684], ["Si", 0.3333, 0.3333, 0.4684], ["Si", 0.5, 0.6667, 0.4684], ["Si", 0.5, 0.1667, 0.4684], ["Si", 0.6667, 0.5, 0.4684], ["Si", 0.8333, 0.8333, 0.4684], ["Si", 0.6667, 1.0, 0.4684], ["Si", 0.8333, 0.3333, 0.4684], ["Si", 0.0, 0.6667, 0.4684], ["Si", 0.0, 0.1667, 0.4684], ["C", 0.1667, 0.6667, 0.4552], ["C", 0.3333, 0.0, 0.4552], ["C", 0.1667, 0.1667, 0.4552], ["C", 0.3333, 0.5, 0.4552], ["C", 0.5, 0.8333, 0.4552], ["C", 0.5, 0.3333, 0.4552], ["C", 0.6667, 0.6667, 0.4552], ["C", 0.8333, 0.0, 0.4552], ["C", 0.6667, 0.1667, 0.4552], ["C", 0.8333, 0.5, 0.4552], ["C", 0.0, 0.8333, 0.4552], ["C", 0.0, 0.3333, 0.4552], ["Si", 0.1667, 0.6667, 0.4157], ["Si", 0.3333, 0.0, 0.4157], ["Si", 0.1667, 0.1667, 0.4157], ["Si", 0.3333, 0.5, 0.4157], ["Si", 0.5, 0.8333, 0.4157], ["Si", 0.5, 0.3333, 0.4157], ["Si", 0.6667, 0.6667, 0.4157], ["Si", 0.8333, 0.0, 0.4157], ["Si", 0.6667, 0.1667, 0.4157], ["Si", 0.8333, 0.5, 0.4157], ["Si", 0.0, 0.8333, 0.4157], ["Si", 0.0, 0.3333, 0.4157], ["C", 1.0, 0.5, 0.4026], ["C", 0.1667, 0.8333, 0.4026], ["C", 0.0, 0.0, 0.4026], ["C", 0.1667, 0.3333, 0.4026], ["C", 0.3333, 0.6667, 0.4026], ["C", 0.3333, 0.1667, 0.4026], ["C", 0.5, 0.5, 0.4026], ["C", 0.6667, 0.8333, 0.4026], ["C", 0.5, 1.0, 0.4026], ["C", 0.6667, 0.3333, 0.4026], ["C", 0.8333, 0.6667, 0.4026], ["C", 0.8333, 0.1667, 0.4026], ["Si", 1.0, 0.5, 0.363], ["Si", 0.1667, 0.8333, 0.363], ["Si", 0.0, 0.0, 0.363], ["Si", 0.1667, 0.3333, 0.363], ["Si", 0.3333, 0.6667, 0.363], ["Si", 0.3333, 0.1667, 0.363], ["Si", 0.5, 0.5, 0.363], ["Si", 0.6667, 0.8333, 0.363], ["Si", 0.5, 1.0, 0.363], ["Si", 0.6667, 0.3333, 0.363], ["Si", 0.8333, 0.6667, 0.363], ["Si", 0.8333, 0.1667, 0.363], ["C", 0.1667, 0.6667, 0.3498], ["C", 0.3333, 0.0, 0.3498], ["C", 0.1667, 0.1667, 0.3498], ["C", 0.3333, 0.5, 0.3498], ["C", 0.5, 0.8333, 0.3498], ["C", 0.5, 0.3333, 0.3498], ["C", 0.6667, 0.6667, 0.3498], ["C", 0.8333, 0.0, 0.3498], ["C", 0.6667, 0.1667, 0.3498], ["C", 0.8333, 0.5, 0.3498], ["C", 0.0, 0.8333, 0.3498], ["C", 0.0, 0.3333, 0.3498], ["H", 0.1667, 0.6667, 0.3274], ["H", 0.3333, 0.0, 0.3274], ["H", 0.1667, 0.1667, 0.3274], ["H", 0.3333, 0.5, 0.3274], ["H", 0.5, 0.8333, 0.3274], ["H", 0.5, 0.3333, 0.3274], ["H", 0.6667, 0.6667, 0.3274], ["H", 0.8333, 0.0, 0.3274], ["H", 0.6667, 0.1667, 0.3274], ["H", 0.8333, 0.5, 0.3274], ["H", 0.0, 0.8333, 0.3274], ["H", 0.0, 0.3333, 0.3274], ["Si", 0.9999, 0.4998, 0.0022], ["Si", 0.1686, 0.836, 0.0003], ["Si", 0.9957, 0.9948, 0.9999], ["Si", 0.1617, 0.3311, 0.9991], ["Si", 0.3382, 0.6621, 0.0007], ["Si", 0.3309, 0.1692, 0.0009], ["Si", 0.5021, 0.4998, 0.0024], ["Si", 0.6662, 0.8299, 0.0012], ["Si", 0.494, 0.9931, 1.0], ["Si", 0.6646, 0.3312, 0.9975], ["Si", 0.8365, 0.6655, 0.9977], ["Si", 0.8345, 0.1719, 0.9989], ["C", 0.1717, 0.6694, 0.012], ["C", 0.3333, 0.0019, 0.0128], ["C", 0.1631, 0.1649, 0.0128], ["C", 0.3316, 0.4954, 0.0137], ["C", 0.4998, 0.8315, 0.0136], ["C", 0.4998, 0.3324, 0.0129], ["C", 0.6703, 0.6664, 0.0137], ["C", 0.8309, 0.0002, 0.0122], ["C", 0.662, 0.1621, 0.0115], ["C", 0.8316, 0.4981, 0.0126], ["C", 0.0016, 0.8315, 0.013], ["C", 0.9996, 0.3337, 0.0148], ["Si", 0.1679, 0.6674, 0.0526], ["Si", 0.3332, 0.0006, 0.0528], ["Si", 0.1657, 0.1666, 0.0525], ["Si", 0.3323, 0.4986, 0.053], ["Si", 0.5003, 0.8332, 0.053], ["Si", 0.5003, 0.3332, 0.0526], ["Si", 0.6682, 0.6668, 0.0529], ["Si", 0.8327, 0.0003, 0.0523], ["Si", 0.666, 0.1658, 0.0519], ["Si", 0.8322, 0.4993, 0.0522], ["Si", 0.0003, 0.8327, 0.0525], ["Si", 0.9996, 0.3328, 0.0532], ["C", 0.1667, 0.5, 0.0658], ["C", 0.3333, 0.8333, 0.0658], ["C", 0.1667, 1.0, 0.0658], ["C", 0.3333, 0.3333, 0.0658], ["C", 0.5, 0.6667, 0.0658], ["C", 0.5, 0.1667, 0.0658], ["C", 0.6667, 0.5, 0.0658], ["C", 0.8333, 0.8333, 0.0658], ["C", 0.6667, 1.0, 0.0658], ["C", 0.8333, 0.3333, 0.0658], ["C", 0.0, 0.6667, 0.0658], ["C", 0.0, 0.1667, 0.0658], ["Si", 0.1667, 0.5, 0.1055], ["Si", 0.3333, 0.8333, 0.1055], ["Si", 0.1667, 1.0, 0.1055], ["Si", 0.3333, 0.3333, 0.1055], ["Si", 0.5, 0.6667, 0.1055], ["Si", 0.5, 0.1667, 0.1055], ["Si", 0.6667, 0.5, 0.1055], ["Si", 0.8333, 0.8333, 0.1055], ["Si", 0.6667, 1.0, 0.1055], ["Si", 0.8333, 0.3333, 0.1055], ["Si", 0.0, 0.6667, 0.1055], ["Si", 0.0, 0.1667, 0.1055], ["C", 0.1667, 0.6667, 0.1187], ["C", 0.3333, 0.0, 0.1187], ["C", 0.1667, 0.1667, 0.1187], ["C", 0.3333, 0.5, 0.1187], ["C", 0.5, 0.8333, 0.1187], ["C", 0.5, 0.3333, 0.1187], ["C", 0.6667, 0.6667, 0.1187], ["C", 0.8333, 0.0, 0.1187], ["C", 0.6667, 0.1667, 0.1187], ["C", 0.8333, 0.5, 0.1187], ["C", 0.0, 0.8333, 0.1187], ["C", 0.0, 0.3333, 0.1187], ["Si", 0.1667, 0.6667, 0.1582], ["Si", 0.3333, 0.0, 0.1582], ["Si", 0.1667, 0.1667, 0.1582], ["Si", 0.3333, 0.5, 0.1582], ["Si", 0.5, 0.8333, 0.1582], ["Si", 0.5, 0.3333, 0.1582], ["Si", 0.6667, 0.6667, 0.1582], ["Si", 0.8333, 0.0, 0.1582], ["Si", 0.6667, 0.1667, 0.1582], ["Si", 0.8333, 0.5, 0.1582], ["Si", 0.0, 0.8333, 0.1582], ["Si", 0.0, 0.3333, 0.1582], ["C", 1.0, 0.5, 0.1712], ["C", 0.1667, 0.8333, 0.1712], ["C", 0.0, 0.0, 0.1712], ["C", 0.1667, 0.3333, 0.1712], ["C", 0.3333, 0.6667, 0.1712], ["C", 0.3333, 0.1667, 0.1712], ["C", 0.5, 0.5, 0.1712], ["C", 0.6667, 0.8333, 0.1712], ["C", 0.5, 1.0, 0.1712], ["C", 0.6667, 0.3333, 0.1712], ["C", 0.8333, 0.6667, 0.1712], ["C", 0.8333, 0.1667, 0.1712], ["Si", 1.0, 0.5, 0.2109], ["Si", 0.1667, 0.8333, 0.2109], ["Si", 0.0, 0.0, 0.2109], ["Si", 0.1667, 0.3333, 0.2109], ["Si", 0.3333, 0.6667, 0.2109], ["Si", 0.3333, 0.1667, 0.2109], ["Si", 0.5, 0.5, 0.2109], ["Si", 0.6667, 0.8333, 0.2109], ["Si", 0.5, 1.0, 0.2109], ["Si", 0.6667, 0.3333, 0.2109], ["Si", 0.8333, 0.6667, 0.2109], ["Si", 0.8333, 0.1667, 0.2109], ["C", 0.1667, 0.6667, 0.2241], ["C", 0.3333, 0.0, 0.2241], ["C", 0.1667, 0.1667, 0.2241], ["C", 0.3333, 0.5, 0.2241], ["C", 0.5, 0.8333, 0.2241], ["C", 0.5, 0.3333, 0.2241], ["C", 0.6667, 0.6667, 0.2241], ["C", 0.8333, 0.0, 0.2241], ["C", 0.6667, 0.1667, 0.2241], ["C", 0.8333, 0.5, 0.2241], ["C", 0.0, 0.8333, 0.2241], ["C", 0.0, 0.3333, 0.2241], ["H", 0.1667, 0.6667, 0.2465], ["H", 0.3333, 0.0, 0.2465], ["H", 0.1667, 0.1667, 0.2465], ["H", 0.3333, 0.5, 0.2465], ["H", 0.5, 0.8333, 0.2465], ["H", 0.5, 0.3333, 0.2465], ["H", 0.6667, 0.6667, 0.2465], ["H", 0.8333, 0.0, 0.2465], ["H", 0.6667, 0.1667, 0.2465], ["H", 0.8333, 0.5, 0.2465], ["H", 0.0, 0.8333, 0.2465], ["H", 0.0, 0.3333, 0.2465], ["P", 0.6526, 0.6589, 0.6181], ["N", 0.2884, 0.9737, 0.8204], ["O", 0.523, 0.6424, 0.9237], ["O", 0.2039, 0.1979, 0.6492], ["P", 0.262, 0.0654, 0.7952], ["O", 0.3195, 0.5272, 0.8465], ["O", 0.9276, 0.6964, 0.7653], ["O", 0.6549, 0.3265, 0.9643], ["O", 0.7195, 0.9623, 0.8659], ["O", 0.1482, 0.0821, 0.9249], ["O", 0.8621, 0.0401, 0.9104], ["Mg", 0.766, 0.7083, 0.6941], ["N", 0.7001, 0.1526, 0.8974], ["N", 0.8467, 0.8118, 0.8712], ["P", 0.9561, 0.3644, 0.8563], ["O", 0.1468, 0.9753, 0.867], ["Mg", 0.3357, 0.8139, 0.6314], ["O", 0.1843, 0.3121, 0.6055], ["P", 0.9984, 0.9504, 0.6925], ["O", 0.7936, 0.3305, 0.8553], ["O", 0.1822, 0.831, 0.61], ["O", 0.1241, 0.1419, 0.7479], ["O", 0.0175, 0.3541, 0.8283], ["Mg", 0.2045, 0.5193, 0.8156], ["O", 0.4999, 0.4427, 0.7404], ["Mg", 0.1762, 0.6755, 0.8933], ["O", 0.319, 0.2109, 0.7091], ["O", 0.4754, 0.1892, 0.6711], ["O", 0.9388, 0.2194, 0.8715], ["O", 0.3239, 0.1791, 0.9664], ["P", 0.2324, 0.8646, 0.6976], ["O", 0.3149, 0.1696, 0.6061], ["Mg", 0.9839, 0.9279, 0.76], ["O", 0.5632, 0.2582, 0.7215], ["P", 0.801, 0.0914, 0.8882], ["P", 0.2106, 0.8895, 0.8464], ["O", 0.1428, 0.9392, 0.6884], ["O", 0.2815, 0.8293, 0.8648], ["O", 0.7125, 0.5191, 0.7074], ["P", 0.3921, 0.4358, 0.8514], ["O", 0.8026, 0.8843, 0.7805], ["O", 0.5182, 0.5247, 0.6061], ["O", 0.0184, 0.7599, 0.9013], ["Mg", 0.3438, 0.1694, 0.8802], ["O", 0.2716, 0.8141, 0.6722], ["O", 0.3277, 0.6582, 0.6086], ["P", 0.1629, 0.2033, 0.7192], ["O", 0.5289, 0.7489, 0.7878], ["O", 0.7197, 0.4361, 0.7572], ["O", 0.4983, 0.0062, 0.611], ["P", 0.5052, 0.6741, 0.6681], ["O", 0.9867, 0.3729, 0.9236], ["Mg", 0.996, 0.8345, 0.9426], ["O", 0.3722, 0.6557, 0.966], ["O", 0.392, 0.6665, 0.7421], ["P", 0.9922, 0.8145, 0.8737], ["O", 0.8516, 0.6749, 0.9644], ["P", 0.6707, 0.2671, 0.8799], ["P", 0.4315, 0.1669, 0.7008], ["Mg", 0.5632, 0.4801, 0.9101], ["O", 0.9804, 0.9785, 0.9665], ["O", 0.6351, 0.331, 0.607], ["O", 0.1724, 0.9435, 0.7735], ["O", 0.5806, 0.7018, 0.6969], ["P", 0.5098, 0.6568, 0.9541], ["O", 0.793, 0.6607, 0.6093], ["P", 0.6794, 0.7536, 0.7936], ["O", 0.0487, 0.5017, 0.8716], ["O", 0.5068, 0.497, 0.8739], ["O", 0.1696, 0.1269, 0.8057], ["O", 0.6288, 0.6455, 0.6502], ["Mg", 0.5788, 0.1887, 0.6352], ["O", 0.3759, 0.0077, 0.7108], ["Mg", 0.4524, 0.3921, 0.7857], ["O", 0.3966, 0.286, 0.9177], ["P", 0.008, 0.3561, 0.9543], ["O", 0.262, 0.6822, 0.7854], ["O", 0.6822, 0.7806, 0.8279], ["O", 0.0417, 0.0402, 0.6084], ["O", 0.4545, 0.9501, 0.9653], ["O", 0.2927, 0.7724, 0.9264], ["O", 0.8973, 0.8674, 0.6691], ["Mg", 0.1728, 0.3397, 0.6697], ["O", 0.5085, 0.5213, 0.9676], ["Mg", 0.1017, 0.1781, 0.8377], ["O", 0.035, 0.754, 0.8469], ["O", 0.5268, 0.203, 0.866], ["Mg", 0.1405, 0.7542, 0.7627], ["N", 0.8563, 0.2081, 0.9635], ["O", 0.6403, 0.7995, 0.9663], ["O", 0.4475, 0.4042, 0.8251], ["P", 0.306, 0.1487, 0.9345], ["N", 0.1399, 0.3324, 0.9633], ["P", 0.3272, 0.9028, 0.9436], ["O", 0.7808, 0.2937, 0.6476], ["N", 0.0489, 0.1173, 0.6953], ["Mg", 0.4062, 0.5327, 0.7168], ["Mg", 0.7508, 0.2847, 0.9348], ["O", 0.2646, 0.2801, 0.8624], ["O", 0.6989, 0.3852, 0.9016], ["P", 0.7998, 0.891, 0.8487], ["P", 0.6264, 0.424, 0.7311], ["O", 0.6639, 0.8015, 0.6078], ["O", 0.402, 0.184, 0.7829], ["N", 0.3573, 0.0376, 0.9252], ["N", 0.6666, 0.6027, 0.7867], ["O", 0.9255, 0.8636, 0.7196], ["P", 0.1841, 0.1774, 0.6187], ["O", 0.1844, 0.8547, 0.964], ["O", 0.8595, 0.1916, 0.609], ["O", 0.9186, 0.0111, 0.833], ["O", 0.2092, 0.3622, 0.7145], ["O", 0.498, 0.7936, 0.6546], ["P", 0.8005, 0.5708, 0.7811], ["P", 0.9093, 0.3265, 0.63], ["O", 0.3697, 0.526, 0.672], ["O", 0.8447, 0.5096, 0.804], ["O", 0.036, 0.3525, 0.6475], ["O", 0.0151, 0.4963, 0.9678], ["P", 0.3744, 0.6447, 0.7729], ["Mg", 0.0019, 0.1267, 0.9407], ["O", 0.1674, 0.7661, 0.7221], ["O", 0.9644, 0.4611, 0.6092], ["O", 0.3234, 0.4914, 0.7836]]}, "definitions": "The barrier for holes is the channel's valence edge less the insulator's, and that for electrons is the insulator's conduction edge less the channel's. By our own rule, the glass's valence edge passes over one filled level for every 20 anions, which in oxides usually puts it 0.2 to 0.7 eV under the highest, and with nitrogen can put it further. Its conduction edge passes over up to as many empty levels that are spread over fewer than ten atoms.", "run_times": ["r²SCAN and HSE06 on the channel's crystal (8 atoms): 8 s on 16 vCPUs (Intel Xeon).", "melt, quench and vibrations of the glass with PET-MAD, 6 runs (118 atoms): 2,331 to 2,691 s each on 4 vCPUs (AMD EPYC).", "r²SCAN relaxation of the glass in the DFT code, 5 runs (118 atoms): 237 to 1,331 s each on 16 vCPUs (Intel Xeon).", "levels of the glass in the DFT code, once with HSE06 and twice with dielectric-dependent PBE0, 5 runs (118 atoms): 442 to 679 s each on 16 vCPUs (Intel Xeon).", "r²SCAN relaxation of the glass in the DFT code, with no result: 1,671 s on 16 vCPUs (Intel Xeon).", "melt and quench of the insulator on the channel with PET-MAD, 10 runs (292 atoms): 684 to 2,014 s each on 16 vCPUs (AMD EPYC, Intel Xeon).", "r²SCAN relaxation of the stack in the DFT code, 10 runs (388 atoms): 291 to 726 s each on 16 vCPUs (AMD EPYC, Intel Xeon)."]}